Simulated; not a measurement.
{"formula": "CuHgPaTe3", "space_group": "P2_1/m", "property": "refractive index and optical absorption", "method": {"name": "r²SCAN with spin–orbit coupling, by independent particles, with the shift that would give HSE06's gap without the coupling, and without excitons, local fields or phonons", "program": "dft", "known_error": "In our tests it missed 15 measured gaps of compounds of Tl, Pb or Bi by 0.4 eV on average, mostly too low, and eight refractive indices were 4% too high."}, "notes": ["Each transition is smeared by 0.1 eV, which limits how well an onset is placed.", "The remaining notes are on the crystal's structure and ground state.", "Few compounds of Pa have been made, so a missing competing phase is likelier than usual.", "The ground state's two gaps alone don't show whether spin–orbit coupling has inverted the bands.", "r²SCAN+rVV10 puts Cu's and Ag's filled d levels too high, so such a compound's gap is typically 0.6 to 1.1 eV too narrow, and can close.", "With spin–orbit coupling a gap in r²SCAN+rVV10 is usually too narrow, unless the bands are inverted, so it needn't be nearer the real one than the gap without."], "caution": "Some of these results are doubtful; see the notes after them.", "values": {"refractive_index_at_long_wavelengths": 3.49, "electronic_permittivity": 12.2, "refractive_index_at_589_nm": 3.61, "refractive_index_at_589_nm_by_polarisation": {"at 24° from c": 3.36, "at 45° from a": 3.76, "along b": 3.73}, "birefringence_at_long_wavelengths": 0.463, "birefringence_at_589_nm": 0.4, "abbe_number": null, "onset_of_direct_absorption_at_1_per_μm_eV": 0.86, "onset_above_band_gap_eV": 0.15, "onset_of_direct_absorption_at_10_per_μm_eV": 1.4, "direct_absorption_at_589_nm_per_μm": 25, "efficiency_of_an_ideal_solar_cell_0.5_μm_thick_by_direct_absorption_percent": 20.8}, "structure": {"cell": {"a": 9.818, "b": 4.206, "c": 10.073, "beta": 111.5}, "sites": [["Cu", "2e", 0.0901, 0.25, 0.109], ["Hg", "2e", 0.2178, 0.25, 0.7534], ["Pa", "2e", 0.69, 0.25, 0.665], ["Te", "2e", 0.1116, 0.25, 0.375], ["Te", "2e", 0.5382, 0.25, 0.3369], ["Te", "2e", 0.8026, 0.25, 0.9757]], "relaxed_in": "r²SCAN+rVV10", "starting_structure": "a calculated one from the Alexandria database"}, "ground_state": {"method": "r²SCAN+rVV10", "program": "dft", "energy_above_hull_meV_per_atom": 76, "magnetic_order": "none"}, "notes_on_the_results": {"notes": ["Every transition is moved up by 0.52 eV, which without the coupling would make the least direct gap 0.93 eV, as in HSE06. The coupling narrows r²SCAN's least direct gap by 0.07 eV, to 0.34 eV, which the shift makes 0.86 eV. It narrows r²SCAN's band gap by 0.15 eV, and the same change turns the 0.87 eV in HSE06 into 0.71 eV.", "The polarisations' onsets lie close together: their spread, from where one reaches 1 per μm to where all do, is 0.04 eV.", "Up to 8 eV, the mean ε₂, smoothed by 0.1 eV, has peaks of 11 at 3.5 eV and 8.2 at 5.7 eV.", "Light of 589 nm lies above the direct gap, so the index there is the real part of a complex one, which we haven't tested and which can change fast with the wavelength. The mean index doesn't rise from 656 nm to 486, where it is 3.66 and 3.28, so it has no Abbe number.", "Sunlight (AM1.5G) offers 59.9 mA/cm² above the band gap of 0.71 eV, of which a film 500 nm thick on a mirror, with no reflection at its front, absorbs 52.1 by direct transitions. With only the radiative loss of a perfect absorber with that gap, a film's efficiency would be 20.8%. That is as uncertain as the absorption near the edge.", "Without the coupling, by the same functional and shift, absorption would reach 1 per μm at 0.93 eV, which is 0.06 eV above its band gap of 0.87 eV; at 589 nm the absorption would be 24 per μm and the index 3.65; a film's efficiency would be 27.6%.", "The shift exceeds the unshifted direct gap with the coupling, so the strength of the absorption near the edge is uncertain. r²SCAN misplaces the f levels of Pa, so the transitions from or to them are unreliable."]}, "run_times": {"this_property": ["r²SCAN single point, 2 runs (12 atoms): 23 s (24 k-points) and 52 s (100 k-points) on 4 vCPUs (Intel Xeon).", "r²SCAN single point with band energies, 2 runs (12 atoms, 60 k-points): 14 s (bands at 38 k-points) and 23 s (bands at 120 k-points) on 16 vCPUs (Intel Xeon).", "r²SCAN single point with band energies (12 atoms, 60 k-points, bands at 10 k-points): 37 s on 4 vCPUs (Intel Xeon).", "HSE06 single point with band energies (12 atoms, 48 k-points, bands at 6 k-points): 3.2 min on 32 vCPUs (Intel Xeon).", "HSE06 single point (12 atoms, 48 k-points): 95 s on 32 vCPUs (Intel Xeon).", "r²SCAN+SOC single point with band energies (12 atoms, 40 k-points, with a search for the band edges over many further k-points): 30 s on 16 vCPUs (Intel Xeon).", "r²SCAN+SOC ground state and band symmetries (12 atoms, 96 k-points): 4.5 min on 16 vCPUs (Intel Xeon).", "r²SCAN+SOC single point with independent-particle optics (12 atoms, 72 k-points, 576-point k-mesh for the optics, 184 empty bands): 2.0 h on 32 vCPUs (Intel Xeon).", "r²SCAN single point with independent-particle optics (12 atoms, 72 k-points, 576-point k-mesh for the optics, 192 bands): 91 s on 16 vCPUs (Intel Xeon).", "r²SCAN single point with independent-particle optics (12 atoms, 100 k-points, 50-point k-mesh for the optics, 192 bands, k·p interpolation between the k-points): 62 s on 4 vCPUs (AMD EPYC).", "Together these used 69 vCPU-hours."]}}